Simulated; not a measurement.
{"material": "amorphous SiO₂/largely crystalline HfO₂ with an oxide layer of 75% Po and 25% Lu", "family": "dipole layers between amorphous silica and largely crystalline hafnia", "design": {"dopant": "Lu", "codopant": "Po", "share": 75}, "added_cations_1e14_per_cm2": {"Lu": 1.81, "Po": 5.44}, "method": "Learned potentials made this structure. NEP89 quenched the two films, and PET-MAD relaxed them, and then, with every mass set to 25 u, melted the middle of the stack at 5000 K, held it at 3200 K for 4.5 ps, cooled it to 1400 K in 9 ps and then to 100 K, and relaxed it. r²SCAN at 500 eV (PAW, Γ point, dipole correction) then relaxed it for up to 12 steps, towards 0.12 eV/Å. Atoms tagged 0 stayed where the potentials put them, and those tagged 2 moved as one body. The undoped stacks' and crystalline oxides' values were calculated beforehand in the DFT code, with the same PAW files. A threshold shift is the vacuum step of a blank, which is the same stack with a layer of HfO₂, less this stack's.", "check_against_measurements": "This method missed its check: for six elements, differences between mean shifts were 0.32 V off, where 0.25 was allowed and predicting no change gives 0.44. That supports a large change's direction, and not its size. The other quantities are unchecked. No measured shift was compared for Lu. No measured shift was compared for Po.", "limits": "There is no silicon channel, gate metal or fixed charge, and the layer was put at the interface by hand. The potentials have no explicit long-range electrostatics. PET-MAD's energies favour large dipoles more than r²SCAN's do, so it probably exaggerates differences between layers. The slab's free faces can set its gap. The melt's height is fixed by an assumed volume for each oxide, which the added thickness mostly repeats.", "note": "This is one small glass. Its step scatters from glass to glass by 0.6 to 1.2 V, depending on the layer, so only the mean of many is a prediction. A state's shares are as the DFT code divides it among the atoms, and another division would give other shares.", "zero_of_the_shifts": "The blank only adds HfO₂ to HfO₂, which should shift nothing, yet its vacuum step lies 0.26 ± 0.05 V from that of the stack with no layer, for an unknown cause. So the zero of these shifts is unsure by about that much, and those from the blank were mostly more negative than the measured ones.", "threshold_shift_of_all_cells_V": {"mean": -0.796, "standard_error": 0.071, "cells": 125, "mean_from_the_stack_with_no_layer": -0.527}, "r2SCAN": {"vacuum_step_hafnia_less_silica_eV": -0.191, "slab_gap_eV": 2.539, "highest_filled_state_shares": {"Si": 0.0, "O": 0.95, "Hf": 0.04, "Po": 0.0, "Lu": 0.0}, "lowest_empty_state_shares": {"Si": 0.01, "O": 0.45, "Hf": 0.03, "Po": 0.49, "Lu": 0.01}, "threshold_shift_V": -1.057, "largest_force_left_eV_per_angstrom": 0.096, "dopants": {"Lu": {"effective_coordination_number": 5.42, "oxygen_bond_angstrom": 2.224, "share_of_its_oxygens_on_Si": 0.0, "share_of_its_oxygens_on_Hf": 0.92}, "Po": {"effective_coordination_number": 3.99, "oxygen_bond_angstrom": 2.114, "share_of_its_oxygens_on_Si": 0.38, "share_of_its_oxygens_on_Hf": 0.71}}, "Si_O_Si_bridges": 38, "oxygens_on_one_Si": 20, "O_O_bonds": 0}, "structure_from_the_learned_potentials": {"cell_angstrom": [10.5, 10.5, 29.0], "elements": "Si O O O O O O Si O Si O O Si O Si Si O O O O O O O Si O Si Si Si O Si O O Si O Si O O O Si Si O O O O O O Si Si O O O O O O Si Si O O O O O Si Si O O O O Si O Si O Si Hf O O Hf O O Hf Hf Hf O O Hf O O Hf O O O O O O Hf Hf O O Hf O O O O O O O O Hf O O Hf O O Hf Hf O O Hf O O O O O O Hf O Hf O O O Hf O O O Hf Hf Hf Hf O O O O O Hf Hf O Po O Po Po O Lu Po O O O O O O O O O Po Po O O Lu O", "tags": "11101010101011101001100101010110001111101001011000011100110100110100000121111222111222112121221211121112111222122122121122212111121221212121222211111111111111111111111", "positions_angstrom": [[6.002, 4.938, 15.722], [4.136, 7.433, 10.089], [0.692, 5.228, 15.261], [4.388, 4.452, 5.93], [4.4, 9.831, 9.719], [7.135, 4.186, 5.863], [0.245, 4.085, 11.94], [8.097, 5.47, 6.238], [8.454, 0.386, 12.586], [2.338, 1.19, 5.674], [6.587, 1.41, 9.653], [5.652, 2.505, 7.307], [5.157, 8.439, 9.34], [7.56, 6.272, 9.944], [3.412, 4.917, 11.743], [0.326, 8.301, 8.299], [8.475, 8.001, 11.633], [5.387, 7.601, 7.908], [7.51, 8.94, 6.841], [8.978, 2.617, 14.109], [7.197, 2.924, 18.702], [2.685, 3.723, 7.642], [7.8, 0.941, 7.432], [1.231, 3.058, 11.213], [9.202, 10.196, 5.286], [7.809, 2.268, 10.361], [0.176, 9.542, 5.617], [2.84, 7.291, 13.272], [9.549, 5.746, 5.538], [3.408, 0.465, 10.326], [2.496, 5.641, 10.558], [5.148, 8.707, 5.646], [6.307, 1.23, 8.079], [0.181, 9.492, 7.231], [2.552, 7.274, 10.401], [7.415, 4.898, 16.509], [9.395, 8.276, 9.17], [4.389, 7.884, 13.183], [7.392, 5.013, 8.928], [5.132, 10.328, 5.902], [0.994, 1.631, 12.09], [1.743, 5.409, 5.702], [5.978, 4.854, 8.144], [2.181, 7.863, 11.893], [0.517, 6.892, 7.509], [3.507, 1.737, 9.28], [0.856, 2.184, 16.185], [0.481, 6.482, 5.935], [0.49, 7.967, 5.149], [2.345, 2.781, 5.217], [3.814, 0.568, 5.357], [6.707, 8.676, 9.829], [1.551, 8.047, 9.368], [9.244, 1.545, 10.288], [2.765, 4.144, 6.072], [6.256, 7.944, 6.577], [7.888, 3.668, 9.591], [4.445, 1.704, 14.885], [8.501, 5.274, 7.814], [7.285, 2.838, 11.804], [6.557, 0.323, 5.239], [7.849, 10.387, 6.17], [5.252, 2.158, 16.243], [2.747, 3.398, 11.832], [1.267, 0.123, 5.045], [1.21, 2.81, 9.595], [5.297, 0.058, 7.528], [2.272, 2.344, 8.388], [1.971, 1.234, 7.258], [5.749, 4.013, 6.753], [7.004, 6.656, 5.958], [8.084, 7.836, 10.081], [9.776, 2.169, 23.52], [9.056, 9.238, 15.259], [8.674, 6.688, 18.19], [4.729, 7.261, 17.706], [10.34, 8.829, 18.919], [3.379, 3.918, 23.947], [1.936, 7.416, 22.425], [4.527, 5.666, 23.513], [0.654, 3.615, 18.859], [4.614, 3.472, 19.926], [3.174, 8.618, 17.593], [9.775, 5.668, 23.529], [5.776, 5.667, 21.928], [5.818, 0.416, 23.894], [8.388, 1.891, 17.477], [10.022, 1.924, 19.009], [8.627, 7.419, 23.955], [9.313, 4.568, 19.551], [8.63, 0.425, 23.955], [4.389, 10.443, 19.801], [8.628, 3.917, 23.95], [4.525, 9.164, 23.519], [6.146, 9.08, 19.805], [0.526, 9.161, 21.943], [2.387, 10.309, 14.227], [10.22, 4.147, 13.888], [9.883, 2.884, 16.566], [0.57, 3.92, 23.893], [6.946, 0.422, 20.286], [6.192, 4.527, 14.142], [0.642, 0.57, 16.216], [3.054, 9.165, 22.131], [5.293, 6.416, 15.848], [2.953, 5.676, 13.138], [8.423, 9.032, 13.392], [8.306, 2.169, 22.131], [0.57, 0.418, 23.893], [7.192, 7.418, 22.422], [6.369, 8.57, 17.772], [3.378, 7.416, 23.946], [9.777, 9.168, 23.53], [7.513, 5.021, 18.47], [8.305, 9.17, 22.144], [3.05, 5.667, 22.13], [2.911, 1.499, 13.578], [0.533, 2.167, 21.938], [1.93, 4.064, 20.249], [8.561, 0.043, 18.089], [0.524, 5.671, 21.941], [3.057, 2.165, 22.136], [5.819, 3.923, 23.894], [5.403, 1.778, 19.584], [3.379, 0.414, 23.95], [2.852, 9.104, 19.48], [7.356, 7.65, 20.369], [1.596, 0.188, 20.13], [1.368, 2.591, 14.656], [7.193, 0.419, 22.427], [0.401, 8.004, 16.528], [8.304, 5.669, 22.14], [5.818, 7.413, 23.889], [0.764, 9.416, 15.083], [7.19, 3.92, 22.421], [1.584, 6.429, 16.488], [4.525, 2.166, 23.526], [4.476, 7.784, 19.726], [5.779, 2.173, 21.943], [6.888, 1.82, 16.023], [0.569, 7.419, 23.903], [5.779, 9.162, 21.936], [1.941, 3.916, 22.421], [1.942, 0.415, 22.422], [3.196, 5.918, 17.706], [10.142, 6.645, 19.742], [4.991, 4.923, 11.6], [10.013, 0.065, 19.989], [5.41, 8.58, 14.759], [6.542, 9.954, 13.825], [3.766, 5.325, 19.866], [10.492, 0.061, 11.232], [10.495, 9.38, 13.173], [2.17, 7.652, 14.7], [4.918, 1.477, 17.644], [3.754, 0.846, 11.86], [6.993, 7.454, 14.011], [1.752, 2.841, 17.371], [1.837, 10.488, 10.194], [1.913, 7.421, 20.282], [5.722, 5.749, 18.716], [6.907, 5.697, 12.63], [7.262, 1.782, 13.572], [0.68, 5.673, 18.229], [8.769, 5.405, 13.432], [8.782, 8.602, 17.269], [5.054, 3.78, 16.322]]}, "structure_after_r2SCAN": {"cell_angstrom": [10.5, 10.5, 29.0], "elements": "Si O O O O O O Si O Si O O Si O Si Si O O O O O O O Si O Si Si Si O Si O O Si O Si O O O Si Si O O O O O O Si Si O O O O O O Si Si O O O O O Si Si O O O O Si O Si O Si Hf O O Hf O O Hf Hf Hf O O Hf O O Hf O O O O O O Hf Hf O O Hf O O O O O O O O Hf O O Hf O O Hf Hf O O Hf O O O O O O Hf O Hf O O O Hf O O O Hf Hf Hf Hf O O O O O Hf Hf O Po O Po Po O Lu Po O O O O O O O O O Po Po O O Lu O", "tags": "11101010101011101001100101010110001111101001011000011100110100110100000121111222111222112121221211121112111222122122121122212111121221212121222211111111111111111111111", "positions_angstrom": [[5.809, 4.561, 15.6], [4.107, 7.384, 10.11], [0.56, 4.993, 15.204], [4.388, 4.452, 5.93], [4.337, 9.773, 9.654], [7.135, 4.186, 5.863], [0.132, 3.929, 11.988], [8.097, 5.47, 6.238], [8.038, 0.204, 12.324], [2.338, 1.19, 5.674], [6.573, 1.407, 9.656], [5.652, 2.505, 7.307], [5.127, 8.392, 9.351], [7.512, 6.246, 9.917], [3.338, 4.818, 11.676], [0.326, 8.301, 8.299], [8.546, 7.875, 11.56], [5.387, 7.601, 7.908], [7.51, 8.94, 6.841], [8.816, 2.213, 14.022], [6.943, 2.547, 18.578], [2.685, 3.723, 7.642], [7.8, 0.941, 7.432], [1.14, 2.972, 11.2], [9.202, 10.196, 5.286], [7.775, 2.273, 10.384], [0.176, 9.542, 5.617], [2.653, 7.19, 13.22], [9.549, 5.746, 5.538], [3.324, 0.388, 10.264], [2.454, 5.567, 10.48], [5.148, 8.707, 5.646], [6.307, 1.23, 8.079], [0.181, 9.492, 7.231], [2.508, 7.2, 10.366], [7.201, 4.47, 16.417], [9.368, 8.261, 9.126], [4.116, 7.94, 13.189], [7.39, 4.993, 8.911], [5.132, 10.328, 5.902], [0.936, 1.512, 12.036], [1.743, 5.409, 5.702], [5.978, 4.854, 8.144], [2.002, 7.745, 11.83], [0.517, 6.892, 7.509], [3.486, 1.704, 9.278], [0.681, 1.892, 16.111], [0.481, 6.482, 5.935], [0.49, 7.967, 5.149], [2.345, 2.781, 5.217], [3.814, 0.568, 5.357], [6.68, 8.641, 9.855], [1.562, 8.028, 9.331], [9.22, 1.574, 10.361], [2.765, 4.144, 6.072], [6.256, 7.944, 6.577], [7.885, 3.66, 9.588], [4.292, 1.374, 14.739], [8.501, 5.274, 7.814], [7.222, 2.874, 11.808], [6.557, 0.323, 5.239], [7.849, 10.387, 6.17], [5.053, 1.826, 16.104], [2.657, 3.317, 11.777], [1.267, 0.123, 5.045], [1.17, 2.774, 9.569], [5.297, 0.058, 7.528], [2.272, 2.344, 8.388], [1.971, 1.234, 7.258], [5.749, 4.013, 6.753], [7.004, 6.656, 5.958], [8.067, 7.788, 10.042], [9.398, 1.691, 23.335], [8.853, 8.888, 15.072], [8.396, 6.335, 18.006], [4.448, 6.782, 17.556], [9.8, 8.458, 18.899], [3.0, 3.44, 23.761], [1.558, 6.938, 22.24], [4.149, 5.188, 23.328], [0.378, 3.323, 18.668], [4.336, 3.012, 19.754], [2.806, 8.09, 17.41], [9.396, 5.19, 23.343], [5.398, 5.189, 21.743], [5.44, -0.062, 23.709], [8.184, 1.632, 17.318], [9.774, 1.592, 18.83], [8.248, 6.941, 23.77], [9.037, 4.205, 19.391], [8.252, -0.053, 23.769], [4.078, 10.012, 19.587], [8.249, 3.439, 23.765], [4.147, 8.686, 23.333], [5.833, 8.612, 19.643], [0.148, 8.683, 21.758], [2.152, 10.075, 14.138], [10.073, 3.829, 13.946], [9.735, 2.682, 16.431], [0.191, 3.442, 23.708], [6.668, -0.063, 20.094], [6.048, 4.161, 14.021], [0.374, 0.299, 16.135], [2.676, 8.687, 21.946], [5.138, 6.057, 15.692], [2.918, 5.598, 13.062], [8.17, 8.911, 13.23], [7.927, 1.691, 21.946], [0.192, -0.06, 23.708], [6.813, 6.94, 22.236], [6.056, 8.17, 17.606], [3.0, 6.938, 23.76], [9.399, 8.69, 23.345], [7.26, 4.696, 18.38], [7.926, 8.692, 21.959], [2.672, 5.189, 21.944], [2.719, 1.239, 13.503], [0.155, 1.689, 21.752], [1.629, 3.654, 20.081], [8.262, -0.226, 17.831], [0.146, 5.193, 21.756], [2.679, 1.687, 21.951], [5.441, 3.445, 23.708], [5.146, 1.335, 19.408], [3.001, -0.064, 23.764], [2.55, 8.672, 19.319], [6.994, 7.119, 20.173], [1.252, -0.276, 19.949], [1.207, 2.32, 14.604], [6.814, -0.059, 22.241], [0.136, 7.81, 16.487], [7.925, 5.191, 21.955], [5.44, 6.935, 23.704], [0.518, 9.176, 14.984], [6.811, 3.442, 22.236], [1.352, 6.237, 16.468], [4.147, 1.688, 23.34], [4.145, 7.344, 19.555], [5.401, 1.695, 21.758], [6.691, 1.566, 15.842], [0.19, 6.941, 23.718], [5.401, 8.684, 21.751], [1.562, 3.438, 22.235], [1.563, -0.063, 22.237], [2.932, 5.466, 17.566], [9.823, 6.315, 19.625], [4.917, 4.798, 11.515], [9.681, -0.225, 19.85], [5.315, 8.268, 14.726], [6.366, 9.75, 13.907], [3.513, 4.87, 19.761], [10.401, -0.021, 11.163], [10.251, 9.473, 13.057], [1.856, 7.448, 14.596], [4.714, 1.072, 17.457], [3.665, 0.697, 11.808], [6.762, 7.212, 13.706], [1.59, 2.469, 17.309], [1.745, 10.451, 10.107], [1.521, 7.016, 20.083], [5.415, 5.305, 18.556], [6.875, 5.267, 12.532], [7.027, 1.589, 13.482], [0.393, 5.39, 18.101], [8.62, 5.09, 13.549], [8.51, 8.275, 17.121], [4.806, 3.441, 16.174]]}, "run_times": ["melt and quench of 2 cells with the learned potential PET-MAD, 64 runs (167 atoms): 2,198 to 5,566 s each on 4 vCPUs (AMD EPYC, Intel Xeon).", "r²SCAN relaxation, 126 runs (167 atoms): 464 to 2,508 s each on 16 vCPUs (AMD EPYC, Intel Xeon).", "HSE06 single point, 4 runs (167 atoms): 649 to 1,400 s each on 16 vCPUs (AMD EPYC, Intel Xeon)."]}